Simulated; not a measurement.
{"formula": "Ga2CrVO6", "space_group": "R3", "property": "lattice thermal conductivity", "of": {"temperature_K": 300}, "method": {"name": "the phonons' Boltzmann equation with three-phonon, four-phonon and isotope scattering but none by spins, and wave-like tunnelling between branches, on forces from r²SCAN+U", "program": "The DFT code, phono3py 4.13 and FourPhonon 1.3, with our own scripts for the force constants", "known_error": "In our test of r²SCAN near 300 K on 44 crystals that are bonded in three dimensions, it lay typically 13% above single crystals' measured values and 50% above polycrystals', and one in ten was off by a factor of 2. None of those was a metal or a magnet, or held hydrogen."}, "notes": ["The crystal is taken as perfectly ordered, and any mixing of its elements on one kind of site, as in a solid solution, would usually lower the conductivity, and greatly if their masses differ widely.", "The conductivity is a mean over directions, for the perfect lattice as it is at 0 K, whether or not that survives to this temperature.", "The force constants were fitted to the forces in 142 randomly displaced supercells, with Born charges found by perturbation theory with PBEsol+U, on the crystal as relaxed in that, with a U of 2.8 eV on Cr and 2.4 eV on V.", "The forces are those of the ferromagnetic state that was calculated, at 0 K. Heat that the spins carry is left out, and so is their scattering of phonons. That scattering would lower the lattice's part, above all where the spins are disordered. In our test at 300 K, MnF₂, MnO and MnTe, and NiO and Fe₂O₃ with a U, came out at 0.7 to 1.4 times their measured conductivities, but Cr₂O₃ at 3.4 times.", "The strongest bonds set the cubic forces' share, which says little of a loosely held atom.", "The carriers' medians are weighted by the heat that each mode carries, and that of the free path needn't be the product of the other two. These medians follow whichever modes still carry the heat, so more scattering can raise them.", "Branches are counted from the lowest at each wavevector.", "The phonons' mesh has 1,089 wavevectors, and a listed mode's share of the heat is that of all its equivalent wavevectors together. The modes nearest Γ also stand for the longer waves that the mesh misses, so their shares, and those of the lowest frequencies, depend on the mesh.", "Tunnelling between branches is in the conductivity, and is left out of the shares of the heat and of the medians.", "An element's sites are numbered in the order in which the structure lists them.", "The heat capacity and the diffusivity too are the vibrations' alone.", "Wavevectors q are in the reciprocal axes of the conventional cell.", "The remaining notes are on the crystal's structure and ground state.", "In our tests on oxides, the gap in r²SCAN with a U missed measured ones by 0.5 eV on average, and was about as often too wide as too narrow.", "r²SCAN+U can choose the wrong magnetic order, or give one to a crystal that really has none."], "structure": {"cell": {"a": 5.021, "c": 13.543}, "sites": [["Ga", "3a", 0, 0, 0], ["Ga", "3a", 0, 0, 0.4977], ["Cr", "3a", 0, 0, 0.7038], ["V", "3a", 0, 0, 0.2074], ["O", "9b", 0.0012, 0.3055, 0.1064], ["O", "9b", 0.0053, 0.7001, 0.6073]], "relaxed_in": "r²SCAN+U (U = 1 eV on Cr and 1 eV on V)", "starting_structure": "a calculated one from the Alexandria database"}, "values": {"conductivity_W_per_m_K": 9.3, "conductivity_by_axis_W_per_m_K": {"a": 8.8, "b": 8.8, "c": 10}, "isotopically_pure_conductivity_W_per_m_K": 9.3, "conductivity_in_100_nm_grains_W_per_m_K": 6.0, "conductivity_by_axis_within_one_100_nm_grain_W_per_m_K": {"a": 5.9, "b": 5.9, "c": 6.2}, "frequency_below_which_heat_is_carried_in_100_nm_grains_cm-1": {"50%": 110, "90%": 288}, "percent_of_heat_by_the_lowest_three_branches_in_100_nm_grains": 74, "lattice_thermal_diffusivity_mm2_per_s": 3.0, "isochoric_heat_capacity_MJ_per_m3_K": 3.11, "heat_carriers": {"median_free_path_nm": 40, "median_speed_km_per_s": 4.1, "median_lifetime_ps": 8.8, "percent_of_heat_capacity_that_carries_half_the_heat": 0.65}, "frequency_below_which_heat_is_carried_cm-1": {"50%": 84, "90%": 252}, "percent_of_heat_by_frequency_cm-1": {"0 to 50": 16, "50 to 100": 44, "100 to 150": 21, "150 to 200": 5, "200 to 250": 3, "250 to 300": 5, "300 to 350": 2, "over 350": 4}, "percent_of_heat_by_branch": {"1": 16, "2": 35, "3": 31, "4": 2, "5": 1, "6": 2, "7 to 30": 13}, "modes_that_carry_the_most_heat": [{"branch": 3, "at": "q = (1/11, 0, 0)", "equivalent_wavevectors": 6, "frequency_cm-1": 56, "speed_km_per_s": 7.9, "lifetime_ps": 33, "percent_of_heat": 8.9}, {"branch": 3, "at": "q = (0, 0, 1/3)", "equivalent_wavevectors": 2, "frequency_cm-1": 62, "speed_km_per_s": 7.4, "lifetime_ps": 51, "percent_of_heat": 5.5}, {"branch": 2, "at": "q = (1/11, 0, 1/3)", "equivalent_wavevectors": 6, "frequency_cm-1": 46, "speed_km_per_s": 4.4, "lifetime_ps": 61, "percent_of_heat": 5.0}, {"branch": 2, "at": "q = (1/11, 0, 0)", "equivalent_wavevectors": 6, "frequency_cm-1": 30, "speed_km_per_s": 4.4, "lifetime_ps": 43, "percent_of_heat": 3.5}, {"branch": 3, "at": "q = (1/11, 0, 1/3)", "equivalent_wavevectors": 6, "frequency_cm-1": 83, "speed_km_per_s": 7.5, "lifetime_ps": 12, "percent_of_heat": 2.9}, {"branch": 2, "at": "q = (0, 1/11, 1/3)", "equivalent_wavevectors": 6, "frequency_cm-1": 48, "speed_km_per_s": 4.3, "lifetime_ps": 30, "percent_of_heat": 2.4}, {"branch": 1, "at": "q = (0, 1/11, 1/3)", "equivalent_wavevectors": 6, "frequency_cm-1": 44, "speed_km_per_s": 4.4, "lifetime_ps": 24, "percent_of_heat": 2.1}, {"branch": 3, "at": "q = (1/11, 1/11, 0)", "equivalent_wavevectors": 6, "frequency_cm-1": 95, "speed_km_per_s": 7.6, "lifetime_ps": 9.8, "percent_of_heat": 1.9}], "heat_capacity_weighted_anharmonic_linewidth_percent_of_frequency": 1.9, "cubic_forces_at_classical_thermal_displacements_percent_of_harmonic": 13, "four_phonon_percent_of_heat_carrying_phonons_scattering": 6, "tunnelling_percent_of_conductivity": 5}, "ground_state": {"method": "r²SCAN+U", "program": "dft", "energy_above_hull_meV_per_atom": 33, "magnetic_order": "ferromagnetic"}, "notes_on_the_results": {"notes": ["The conductivity would be 6% higher without four-phonon scattering, and unchanged in the relaxation-time approximation.", "Our own correction for the longest sound waves, which phono3py's mesh samples poorly, gives 14% of the conductivity.", "The grains' walls are taken to scatter every phonon. The conductivity in grains includes 0.49 W/(m K) of tunnelling, which was calculated again with the walls' scattering added to the modes' widths. The values by axis within one grain include tunnelling.", "Tunnelling isn't calculated again for the mean values without four-phonon scattering and with one isotope of each element, but is held at 0.48 W/(m K).", "By the fitted force constants, the lowest optical mode at Γ is 173 cm⁻¹, moving the atoms mostly along c, with 76% of its kinetic energy on Ga (42% on Ga2 and 34% on Ga1) and 15% on V; and the lowest mode of the waves that double the cell, at q = (0, 0, 3/2), is 123 cm⁻¹, moving the atoms mostly perpendicular to c, with 55% of its kinetic energy on Ga (42% on Ga1 and 13% on Ga2), 24% on O (16% on O2) and 20% on Cr. A mode can be low because its atoms are heavy, so these shares needn't show which atom is held most loosely.", "A separate calculation of its harmonic spectrum, by frozen waves, found no imaginary mode at its own wavevectors."]}, "run_times": {"this_property": ["Drawing of randomly displaced supercells: 2 s on 4 vCPUs (AMD EPYC).", "r²SCAN+U single point, 146 runs (spin-polarised): from 18 s (30 atoms, 18 k-points) to 2.3 min (50 atoms, 50 k-points) on 16 vCPUs, summing to 82 min.", "PBEsol+U single point, 5 runs (10 atoms, spin-polarised): from 8 s (4×4×4 k-mesh, light settings) to 27 s (432 k-points) on 4 vCPUs (AMD EPYC), summing to 66 s.", "PBEsol+U search for the lowest filling of the orbitals, 2 runs (10 atoms, 3×3×3 k-mesh, spin-polarised, light settings): 5 to 28 s each on 4 vCPUs (AMD EPYC).", "PBEsol+U relaxation (10 atoms, 98 k-points, spin-polarised, 5 steps): 20 s on 4 vCPUs (AMD EPYC).", "PBEsol+U single point with band energies (10 atoms, 432 k-points, bands at 92 k-points, spin-polarised): 13 s on 16 vCPUs (AMD EPYC).", "PBEsol+U single point with band energies (10 atoms, 432 k-points, bands at 15 k-points, spin-polarised): 26 s on 4 vCPUs (AMD EPYC).", "PBEsol+U DFPT permittivity and Born charges with their ground state (10 atoms, 162 k-points, further k-points of its own for the field's response, spin-polarised): 39 s on 16 vCPUs (AMD EPYC).", "phono3py and FourPhonon, phonon Boltzmann transport with three-phonon scattering and randomly sampled four-phonon processes, after a fit of force constants to given forces (10 atoms, 1,089 three-phonon q-points): 6.1 min on 16 vCPUs (AMD EPYC).", "Together these used 24 vCPU-hours."]}}